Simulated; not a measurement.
{"material": "amorphous Ti₄₅Zn₃₁Ba₁₅Ta₉ oxide", "nominal_atomic_percent": {"Ba": 5.8, "O": 61.32, "Ta": 3.48, "Ti": 17.41, "Zn": 11.99}, "how_its_cells_were_made": "The learned potential PET-MAD-S 1.6 cooled 6 melts of about 100 atoms (starting temperature 3100 to 3700 K) at 69 to 81 K/ps, with its pressure corrected to DFT's, to 45% of their starting temperature, and then to 300 K in a few ps. VASP, in r²SCAN+rVV10 without spin, then relaxed each glass's atoms and volume at 0 K. Springs kept the hot anions from pairing. So fast a quench leaves more disorder than a real glass has, and the composition may really crystallise or unmix.", "cells": 6, "density": {"method": "The volume that VASP's r²SCAN+rVV10 gave after the learned potential's quench.", "known_error": "It was 4% from the measured density (root mean square) in 45 oxide glasses and dense films.", "g_per_cm3": 5.18}, "thermal_conductivity": {"method": "Calculated by the harmonic theory of Allen and Feldman, in r²SCAN+rVV10 without spin, by our plane-wave PAW DFT code. That relaxed each cell's atoms again at its volume, to 0.003 eV/Å, and found its force constants by perturbation theory, at 500 eV and Γ. They were interpolated to 4×4×4 wavevectors, with the long-ranged forces of the Born charges. A mode's diffusivity sums its couplings to the others by the heat flux, and we gave that sum's delta function a Gaussian's standard deviation of 1 to 1.1 meV, which is four spacings of the lower half of the modes. The modes have Bose–Einstein statistics, and the structure is frozen at every temperature. Anharmonicity, the long free paths of sound waves, any electrons' heat and a film's interfaces are left out.", "known_error": "It usually reads low, and it failed its check on films. For about 55 bulk oxide glasses at room temperature, it gave a median 0.8 of the measured value, and 0.65 to 1.1 for eight in ten. About a quarter of those were measured as diffusivities, which we multiplied by our own heat capacities. For 19 oxide and nitride films the median was 0.8 too, but that range was 0.5 to 1.6, and it predicted the changes between one laboratory's films no better than assuming none. In–Zn and In–Ga–Zn oxides read 0.45 to 0.75, and no oxide of Hf or Zr could be checked. Other temperatures are nearly unchecked, and the cold values can be much lower still, as Si₃N₄'s was at 100 K.", "numerical_tests": "In tests on three to fourteen oxide cells each, other k-points, a higher cutoff or HSE06 moved the value at 300 K by under 2%. Twice the atoms moved Al₂O₃'s by 2%, and SiO₂'s by −1 ± 8%. VASP's force constants, with our own sum, agreed within 3% in two cells.", "at_300_k_w_per_m_k": 0.776, "its_standard_error_over_the_cells": 0.01, "by_cell_at_300_k_w_per_m_k": {"1": 0.785, "2": 0.793, "3": 0.783, "4": 0.799, "5": 0.731, "6": 0.765}, "thermal_diffusivity_at_300_k_mm2_per_s": 0.318, "by_temperature_w_per_m_k": {"100 K": 0.393, "150 K": 0.539, "200 K": 0.645, "250 K": 0.721, "300 K": 0.776, "400 K": 0.845, "500 K": 0.884, "600 K": 0.908}}, "minimum_thermal_conductivity": {"method": "Cahill and Pohl's formula, for comparison, with the speeds of sound from Voigt's averages of VASP's r²SCAN+rVV10 elastic constants. For those a learned potential proposed how the ions follow a strain.", "known_error": "For about 75 oxides and nitrides, the value at 300 K was a median 1.0 times the measured one, and 0.7 to 1.6 for eight in ten. Such cells' Young's moduli average about a fifth under the measured ones, so the speeds are probably a tenth low.", "longitudinal_and_transverse_speeds_km_per_s": [5.04, 2.57], "at_300_k_w_per_m_k": 0.92, "at_high_temperature_w_per_m_k": 1.0}, "thermodynamics": {"method": "Our harmonic sums over the same r²SCAN+rVV10 modes of our DFT code, at constant volume.", "known_error": "They weren't checked against measurements. They leave out anharmonicity, expansion, the glass transition and the configurational entropy.", "heat_capacity_j_per_g_k": {"100 K": 0.207, "150 K": 0.303, "200 K": 0.376, "250 K": 0.431, "300 K": 0.471, "400 K": 0.522, "500 K": 0.552, "600 K": 0.57}, "vibrational_entropy_at_300_k_j_per_k_and_mole_of_atoms": 21.0, "zero_point_energy_mev_per_atom": 66.5}, "vibrations": {"method": "Our sums over the same harmonic r²SCAN+rVV10 modes and Allen–Feldman diffusivities of our DFT code, with the cells pooled. A participation ratio is 1 where all atoms share a mode's energy equally.", "known_error": "They weren't checked against measurements. In four cells of various glasses, VASP's wavenumbers agreed within about 5 cm⁻¹ (root mean square). So small a cell describes the lowest band poorly, and overstates a localised mode's participation ratio.", "columns": ["per cent of the modes", "their mean diffusivity in mm²/s", "per cent of the conductivity at 300 K", "their mean participation ratio at Γ", "per cent of the infrared intensity at Γ, by the Born charges of every cell"], "by_wavenumber_per_cm": {"0 to 50": [2.2, 0.691, 6.2, 0.16, 0.2], "50 to 100": [9.1, 0.408, 15.1, 0.2, 1.0], "100 to 150": [10.0, 0.351, 14.1, 0.3, 1.9], "150 to 200": [9.1, 0.335, 11.9, 0.41, 4.2], "200 to 250": [8.3, 0.312, 9.7, 0.43, 4.9], "250 to 300": [8.0, 0.292, 8.4, 0.42, 7.3], "300 to 350": [7.4, 0.28, 7.0, 0.39, 10.1], "350 to 400": [7.0, 0.29, 6.4, 0.37, 9.4], "400 to 450": [6.9, 0.252, 5.1, 0.34, 9.7], "450 to 500": [6.0, 0.231, 3.8, 0.29, 8.8], "500 to 550": [4.9, 0.245, 3.0, 0.26, 8.7], "550 to 600": [4.1, 0.255, 2.4, 0.23, 8.2], "600 to 650": [3.8, 0.254, 2.0, 0.23, 7.7], "650 to 700": [3.7, 0.292, 2.0, 0.25, 8.3], "700 to 750": [2.9, 0.282, 1.4, 0.22, 3.7], "750 to 800": [2.5, 0.259, 1.0, 0.16, 2.7], "800 to 850": [2.1, 0.187, 0.5, 0.11, 1.7], "850 to 900": [1.7, 0.105, 0.2, 0.08, 1.4], "900 to 950": [0.3, 0.086, 0.0, 0.04, 0.2]}}, "dielectric_response": {"method": "Perturbation theory in r²SCAN+rVV10 by our DFT code, on a shifted 2×2×2 mesh, with the ions' part from the harmonic modes at Γ. One soft mode can dominate that part in a cell, so these are medians over every cell.", "known_error": "These weren't themselves checked against measurements. In 356 oxide cells both constants were a median 2% above those of a method in VASP, whose static constant erred by about 25% against measured oxides. That one was 1.6 to 1.8 times too high for five of nine films with much La or Zr, and only 0.4 to 0.6 of the four highest measured constants, those of Nb₂O₅, SrTa₂O₆, LaLuO₃ and a bismuth borate.", "electronic_dielectric_constant": 4.41, "static_dielectric_constant": 20.8, "mean_born_charges_e": {"Ba": 2.9, "O": -2.35, "Ta": 5.88, "Ti": 4.6, "Zn": 2.27}}, "run_times": ["r²SCAN+rVV10 relaxation, perturbation theory with a field and Allen–Feldman sums in our DFT code, 6 runs (97 to 104 atoms): 530 to 828 s each on 16 vCPUs (AMD EPYC)."]}